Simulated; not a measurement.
{"material": "amorphous As₄₁Se₅₉", "nominal_atomic_percent": {"As": 41.0, "Se": 59.0}, "how_its_cells_were_made": "A learned potential (a NEP) cooled 6 melts of about 100 atoms (starting temperature 1200 K) at 0.7 K/ps, under 0.3 GPa, and another, PET-MAD, annealed them. VASP, in r²SCAN+rVV10 without spin, then relaxed each glass's atoms and volume at 0 K. The melts were cooled under a load, which was chosen to bring six trial glasses near their measured densities. So fast a quench leaves more disorder than a real glass has, and the composition may really crystallise or unmix.", "cell": "Number 1 of 6. One cell's values scatter about the glass's.", "atoms_in_the_cell": {"As": 40, "Se": 58}, "structure": {"method": "A learned potential's quench, last relaxed in r²SCAN+rVV10 by our DFT code.", "cubic_cell_side_angstrom": 14.138, "positions_angstrom": {"As": [[4.54, 14.0, 13.88], [0.84, 8.15, 13.25], [11.47, 6.4, 4.43], [4.52, 4.31, 6.02], [0.08, 0.93, 8.23], [5.63, 7.44, 10.74], [1.53, 1.33, 6.29], [9.27, 4.42, 0.46], [8.09, 13.75, 13.19], [10.93, 1.62, 7.2], [11.24, 8.8, 13.63], [0.47, 8.49, 6.59], [0.6, 13.47, 11.25], [13.03, 0.43, 2.89], [11.81, 2.18, 14.12], [7.63, 4.58, 8.17], [13.42, 10.41, 11.75], [13.29, 4.11, 9.47], [5.63, 13.06, 4.05], [9.83, 7.87, 1.34], [7.65, 10.83, 8.84], [10.54, 3.02, 3.73], [0.61, 3.83, 3.54], [4.79, 10.56, 11.32], [13.89, 11.52, 5.07], [9.79, 11.63, 1.09], [8.7, 1.6, 10.15], [12.25, 7.49, 10.45], [8.12, 12.13, 6.64], [4.14, 1.94, 11.22], [9.7, 8.06, 7.86], [0.69, 2.94, 12.18], [3.45, 8.02, 4.9], [5.63, 2.24, 3.19], [3.42, 10.54, 0.4], [4.52, 7.62, 1.39], [2.23, 10.26, 7.44], [9.89, 9.83, 4.61], [6.49, 4.07, 11.53], [2.26, 6.74, 2.2]], "Se": [[13.7, 9.24, 9.65], [6.05, 13.37, 6.38], [11.65, 1.58, 11.76], [0.6, 3.51, 5.98], [3.48, 8.57, 10.78], [11.9, 10.51, 1.06], [13.65, 3.73, 14.12], [11.56, 5.36, 2.31], [12.65, 0.03, 6.61], [1.52, 11.33, 11.86], [6.66, 9.25, 12.03], [3.65, 1.81, 7.48], [2.73, 2.79, 9.44], [2.06, 11.89, 5.69], [5.47, 6.63, 4.99], [6.16, 6.47, 2.67], [3.97, 0.7, 4.06], [12.68, 14.13, 0.51], [7.38, 8.62, 7.9], [8.16, 5.4, 10.38], [1.01, 1.6, 2.76], [7.19, 0.45, 2.91], [3.63, 13.71, 11.62], [2.97, 12.81, 1.1], [10.56, 4.49, 5.62], [8.44, 3.64, 2.61], [7.6, 10.59, 4.88], [9.55, 1.22, 5.27], [1.94, 6.13, 14.0], [14.11, 12.41, 2.85], [6.25, 12.31, 13.82], [1.31, 9.55, 1.05], [2.89, 4.46, 2.87], [4.29, 9.3, 6.74], [5.36, 11.41, 9.05], [8.31, 9.77, 1.47], [12.47, 12.52, 11.18], [10.1, 8.55, 10.18], [5.29, 5.29, 8.09], [0.73, 5.09, 11.01], [12.98, 7.3, 0.16], [10.68, 10.09, 6.91], [12.38, 6.09, 8.48], [1.27, 13.13, 8.95], [8.2, 6.57, 0.12], [1.88, 6.64, 6.13], [5.13, 5.82, 12.45], [2.91, 2.94, 13.07], [9.52, 11.86, 12.84], [7.28, 13.96, 10.94], [4.64, 9.83, 2.37], [7.07, 2.25, 8.51], [11.27, 3.69, 10.77], [6.48, 3.16, 5.34], [0.02, 9.24, 4.34], [9.27, 7.5, 4.63], [7.47, 3.09, 13.49], [9.98, 0.06, 8.79]]}}, "density": {"method": "The volume that VASP's r²SCAN+rVV10 gave after the learned potential's quench.", "known_error": "It was about 4% under the measured density in 32 chalcogenide glasses and films.", "g_per_cm3": 4.45}, "thermal_conductivity": {"method": "Calculated by the harmonic theory of Allen and Feldman, in r²SCAN+rVV10 without spin, by our plane-wave PAW DFT code. That relaxed the cell's atoms again at its volume, to 0.003 eV/Å, and found its force constants by perturbation theory, at 300 eV and Γ. They were interpolated to 4×4×4 wavevectors, with the long-ranged forces of the Born charges. A mode's diffusivity sums its couplings to the others by the heat flux, and we gave that sum's delta function a Gaussian's standard deviation of 0.39 meV, which is four spacings of the lower half of the modes. The modes have Bose–Einstein statistics, and the structure is frozen at every temperature. Anharmonicity, the long free paths of sound waves, any electrons' heat and a film's interfaces are left out.", "known_error": "It usually reads low, and it failed its check on changes. For about 35 chalcogenide glasses and films at room temperature, it gave a median of about 0.75 of the measured value, and 0.6 to 1.15 for eight in ten. Most bulk selenides read about 0.7, as did Ge₂Sb₂Te₅, the best-measured film, while one laboratory's films and two Te-rich glasses mostly read high. It followed the changes among bulk Ge–Ga–Se glasses, but among like tellurides it did worse than assuming none. Other temperatures are unchecked, and many such glasses soften or crystallise below 600 K.", "at_300_k_w_per_m_k": 0.164, "along_x_y_and_z_at_300_k_w_per_m_k": [0.147, 0.189, 0.156], "by_temperature_w_per_m_k": {"100 K": 0.145, "150 K": 0.155, "200 K": 0.16, "250 K": 0.163, "300 K": 0.164, "400 K": 0.165, "500 K": 0.166, "600 K": 0.166}}, "dielectric_response": {"method": "Perturbation theory in r²SCAN+rVV10 by our DFT code, on one shifted k-point, with the ions' part from the harmonic modes at Γ. One soft mode can dominate that part in a cell.", "known_error": "These weren't checked against measurements, and defect levels in a quenched cell's gap can inflate them. In 99 chalcogenide cells the electronic constant was a median 6% above that of a method in VASP, and the static one 9%.", "electronic_dielectric_constant": 8.36, "static_dielectric_constant": 13.8, "mean_born_charges_e": {"As": 1.63, "Se": -1.13}}, "run_times": ["r²SCAN+rVV10 relaxation, perturbation theory with a field and Allen–Feldman sums in our DFT code (98 atoms): 1,173 s on 16 vCPUs (AMD EPYC)."]}